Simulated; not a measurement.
{"formula": "KZnBr3·2H2O", "space_group": "P2_1/c", "property": "electronic permittivity and Born charges", "method": {"name": "HSE06 perturbation theory, with the ions held, on the structure from r²SCAN", "program": "dft", "known_error": "In our tests of HSE06 on 19 crystals without moments, the electronic permittivity was typically 2% from the measured one, and at worst 35% too low, but no tested crystal was molecular or hydrogen-bonded."}, "notes": ["The indices and the reflectance, at normal incidence, hold well below the gap and above the vibrations, and the polarisability is by Clausius and Mossotti's relation. A single permittivity is a mean over directions, and the single index and the reflectance follow from the mean electronic permittivity. The principal indices are listed lowest first, and the birefringence is their spread.", "Tensors have x along a and y in the plane of a and b, and a Born tensor is that of the atom at its site's listed position, with a row for each direction of the field. An element's sites are numbered in the structure's order.", "The structure's stability wasn't tested in HSE06.", "The remaining notes are on the crystal's structure and ground state.", "The gap in r²SCAN is typically 20 to 30% too narrow, by our tests."], "values": {"electronic_permittivity": 2.65, "refractive_index": 1.63, "principal_refractive_indices": [1.608, 1.62, 1.659], "birefringence": 0.05, "reflectance_below_the_gap": 0.057, "electronic_polarisability_Å3_per_formula_unit": 17.4, "electronic_permittivity_tensor": [[2.66, 0, 0.08], [0, 2.62, 0], [0.08, 0, 2.67]], "born_charges_e": [{"site": "K", "mean": 1.21, "tensor": [[1.2, 0, -0.04], [0, 1.24, -0.03], [-0.02, -0.03, 1.2]]}, {"site": "Zn", "mean": 1.86, "tensor": [[1.9, -0.09, 0.09], [-0.2, 1.81, 0.17], [0.09, 0.1, 1.88]]}, {"site": "O1", "mean": -1.05, "tensor": [[-1.17, -0.05, -0.11], [-0.1, -0.95, -0.17], [-0.11, -0.11, -1.04]]}, {"site": "O2", "mean": -1.29, "tensor": [[-1.13, 0.32, 0.05], [0.34, -1.39, 0.12], [0.05, 0.01, -1.34]]}, {"site": "H1", "mean": 0.52, "tensor": [[0.74, 0, 0.03], [0.08, 0.36, -0.01], [0.06, 0.01, 0.45]]}, {"site": "H2", "mean": 0.5, "tensor": [[0.59, -0.08, 0.04], [-0.09, 0.41, -0.01], [0.02, -0.01, 0.49]]}, {"site": "H3", "mean": 0.73, "tensor": [[0.57, -0.25, 0.31], [-0.33, 0.91, -0.5], [0.27, -0.3, 0.71]]}, {"site": "H4", "mean": 0.56, "tensor": [[0.42, 0.07, 0], [0.03, 0.43, -0.11], [0.01, -0.11, 0.83]]}, {"site": "Br1", "mean": -1.0, "tensor": [[-1.3, 0.13, -0.23], [0.18, -0.82, 0.04], [-0.24, 0.08, -0.89]]}, {"site": "Br2", "mean": -1.0, "tensor": [[-0.87, 0.02, -0.16], [-0.01, -0.81, 0.15], [-0.15, 0.1, -1.31]]}, {"site": "Br3", "mean": -1.04, "tensor": [[-0.97, 0.23, 0.02], [0.26, -1.19, -0.25], [0.01, -0.23, -0.98]]}]}, "structure": {"cell": {"a": 6.663, "b": 12.352, "c": 11.109, "beta": 116.49}, "sites": [["K", "4e", 0.2322, 0.1708, 0.4955], ["Zn", "4e", 0.502, 0.0743, 0.2422], ["O", "4e", 0.0777, 0.6855, 0.6813], ["O", "4e", 0.4009, 0.6879, 0.3531], ["H", "4e", -0.0018, 0.6383, 0.7149], ["H", "4e", 0.1457, 0.6373, 0.6411], ["H", "4e", 0.2739, 0.7353, 0.2936], ["H", "4e", 0.3632, 0.6584, 0.4215], ["Br", "4e", 0.1139, 0.107, 0.1698], ["Br", "4e", 0.2719, 0.6029, 0.0228], ["Br", "4e", 0.4266, 0.0996, 0.8267]], "relaxed_in": "r²SCAN", "starting_structure": "a calculated one from the Materials Project"}, "ground_state": {"method": "r²SCAN", "program": "dft", "energy_above_hull_meV_per_atom": 0, "magnetic_order": "none"}, "run_times": {"this_property": ["HSE06 single point (44 atoms, 4 k-points): 15 s on 16 vCPUs (AMD EPYC).", "HSE06 DFPT permittivity and Born charges with their ground state (44 atoms, 4 k-points, further k-points of its own for the field's response): 2.1 min on 32 vCPUs (Intel Xeon).", "Together these used 73 vCPU-minutes."]}}